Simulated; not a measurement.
{"formula": "CuSO4", "space_group": "Pnma", "property": "the electronic and static permittivities, Born charges and optical vibrations at Γ", "method": {"name": "the dielectric response, starting from the crystal as relaxed in PBE+D3", "program": "our DFT code", "run_in": "PBE+D3", "as_run": ["Our DFT code calculated the response to a field and the vibrations at Γ by perturbation theory in PBE+D3, for the relaxed crystal, in its magnetic order."], "by_quantity": ["birefringence: PBE+D3, of the electrons alone, at long wavelengths; in size", "refractive index: PBE+D3, of the electrons alone, at long wavelengths"], "in_general": "Perturbation theory gives the electronic permittivity and, except in most magnets, the Born charges. Where it can't take the ground state's functional, another stands in. Harmonic vibrations give the ions' part. Against measurements, r²SCAN's electronic permittivity was typically 5% off (HSE06's 2%), at worst 31% high or 66% low, and the top frequency 3%. Across 120 crystals, r²SCAN's static permittivity was typically 4% off below 20, and 21% above. Our DFT code gives the electrons' response and force constants. A repeat uses VASP. Our own scripts take slopes where runs give only forces or Berry phases, impose symmetry and sum rules, find the modes, and apply Gonze and Lee's formulas.", "caveats": ["In our tests r²SCAN's ε∞ was 7% above measurement in GaAs, but 29% in Cu₂O, whose band edge has d states."]}, "notes": ["Our DFT code calculated the response to a field and the vibrations at Γ by perturbation theory in PBE+D3, for the relaxed crystal, in its magnetic order."], "caution": "Some of these results are doubtful; see the notes after them.", "values": {"electronic_permittivity": 7.28, "static_permittivity": 11.8, "refractive_index": 2.698, "birefringence": 0.296, "lowest_optical_vibration_at_Γ_in_cm⁻¹": 67, "highest_vibration_at_Γ_without_the_longitudinal_shift_in_cm⁻¹": 1154, "highest_vibration_at_Γ_with_the_longitudinal_shift_in_cm⁻¹": 1179}, "structure": {"cell": {"a": 8.429, "b": 6.71, "c": 4.939}, "sites": [["Cu", "4a", 0, 0, 0], ["S", "4c", 0.1843, 0.25, 0.4451], ["O", "4c", 0.1337, 0.25, 0.7282], ["O", "4c", 0.3684, 0.25, 0.4275], ["O", "8d", 0.1341, 0.064, 0.3061]], "relaxed_in": "PBE+D3", "starting_structure": "a measured one from the Crystallography Open Database"}, "notes_on_the_results": {"notes": ["Electronic permittivity ε∞, with the ions held: 6.58 along a, 8.18 along b and 7.07 along c, with a mean of 7.28. Well below the gap and above the vibrations, the mean gives a refractive index of 2.698, and the birefringence is 0.296. In PBE+D3, whose gaps are usually too narrow, the least direct gap is only 0.58 eV, so the index and the figures that follow from it may be too large. In our tests r²SCAN's ε∞ was 7% above measurement in GaAs, but 29% in Cu₂O, whose band edge has d states.", "Born charges in e, as means over directions: Cu +2.22 (principal values +1.87, +2.19 and +2.61), S +4.07 (principal values +3.40, +3.71 and +5.09), O1 −1.50 (principal values −2.35, −1.18 and −0.97), O2 −1.67 (principal values −3.09, −1.23 and −0.68), O3 −1.56 (principal values −3.10, −0.87 and −0.71).", "Static permittivity, with the ions free and the cell held: 11.8 along a, 12.5 along b and 11.0 along c, with a mean of 11.8. Of the 4.49 that the ions add to the mean, 0.61 comes from the vibration at 141 cm⁻¹ (kinetic energy 76% Cu and 22% O), 0.56 from that at 131 cm⁻¹ (58% Cu and 36% O) and 0.40 from that at 77 cm⁻¹ (90% Cu). The lowest vibration that adds 0.1 or more is at 74 cm⁻¹ (45% O, 42% Cu and 13% S), and adds 0.13. The polar vibrations' mean frequency, weighted by what each adds and taken over inverse squares, is 150 cm⁻¹.", "Optical vibrations at Γ, without the longitudinal shift, run from 67 to 1154 cm⁻¹, and number 69. The lowest one's kinetic energy is 94% Cu, and the highest one's 56% O and 44% S. With the field that a long polar wave brings, the highest frequency in any direction is 1179 cm⁻¹."], "on_the_method": {"caveats": ["In PBE+D3, whose gaps are usually too narrow, the least direct gap is only 0.58 eV, so the index and the figures that follow from it may be too large."]}}, "run_times": {"this_calculation": ["Our DFT code, PBE+D3 DFPT Γ-point phonons, permittivity and Born charges with their ground state (24 atoms, 144 k-points, 576-point k-mesh for the field's response in a reduced basis, spin-polarised): 1.8 h on 16 vCPUs (Intel Xeon)."]}}